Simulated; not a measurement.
{"formula": "Cu7Ag", "space_group": "Fmmm", "property": "relaxed structure and formation energy", "method": {"name": "r²SCAN", "program": "dft", "known_error": "On alloys and other crystals with few anions or none in our tests, it missed measured formation enthalpies by 0.05 eV per atom and volumes by 1.5% on average. Its competing phases and elements may have used any of our builds. Put on one zero, their energies agreed within 0.13 meV per atom in nine of ten, but about one magnetic run in fifty ended in another state."}, "notes": ["A learned potential took the relaxation's first steps, and DFT finished it. No distortion of lower symmetry was looked for, except any that an order of spins or orbitals brings, so the crystal may be unstable against one.", "The hull is built from a list of measured and predicted phases of these elements, in the same method. Most of those were relaxed by a learned potential and then loosely by DFT, which in a few left the potential's cell as it was.", "In our tests the cohesive energies of 22 transition metals missed by 0.4 eV per atom on average, and a compound carries its elements' errors in proportion.", "The states at the Fermi level are averaged over about 0.1 eV.", "A label such as Cu1 counts that element's sites, in the structure's order.", "The formation energy is relative to fcc Cu and fcc Ag."], "structure": {"cell": {"a": 5.172, "b": 7.283, "c": 10.367}, "sites": [["Cu", "4a", 0, 0, 0], ["Cu", "8i", 0, 0, 0.2437], ["Cu", "16j", 0.25, 0.25, 0.1302], ["Ag", "4b", 0, 0, 0.5]], "relaxed_in": "r²SCAN", "before_relaxation": {"source": "a calculated one from the Open Quantum Materials Database", "space_group": "Fmmm", "cell": {"a": 5.233, "b": 7.357, "c": 10.457}, "sites": [["Cu", "4a", 0, 0, 0], ["Cu", "8i", 0, 0, 0.2441], ["Cu", "16j", 0.25, 0.25, 0.1304], ["Ag", "4b", 0, 0, 0.5]]}}, "values": {"formation_energy_eV_per_atom": 0.06, "energy_above_hull_meV_per_atom": 60, "cohesive_energy_eV_per_atom": 3.71, "band_gap_eV": 0.0, "states_at_fermi_level_per_eV_per_atom": 0.29, "unenhanced_sommerfeld_coefficient_mJ_per_K2_per_mol_of_atoms": 0.68, "density_g_per_cm3": 9.4, "volume_Å3_per_atom": 12.21, "magnetic_order": "none", "dimensions_of_bonding": 3, "is_polar": false, "nearest_neighbours_Å": {"Cu–Cu": 2.48, "Cu–Ag": 2.59}, "neighbours": {"Cu1": "10 Cu (2 at 2.53 and 8 at 2.61 Å) and 2 Ag at 2.59 Å [cuboctahedron]", "Cu2": "11 Cu (4 at 2.52, 1 at 2.53 and 6 at 2.59 Å) and 1 Ag at 2.66 Å [cuboctahedron]", "Cu3": "10 Cu at 2.48 to 2.70 Å and 2 Ag at 2.61 Å [cuboctahedron]", "Ag": "12 Cu (2 at 2.59, 8 at 2.61 and 2 at 2.66 Å) [cuboctahedron]"}, "lowest_mixture_of_other_formulas": [{"formula": "Cu", "share_of_atoms": 0.875}, {"formula": "Ag", "share_of_atoms": 0.125}], "energy_above_that_mixture_meV_per_atom": 60}, "notes_on_the_results": {"notes": ["Another structure of this formula, one from OQMD in space group Pmmm, lies 10 meV per atom below the crystal. That structure has a formation energy of 0.051 eV per atom and 12.2 Å³ per atom, and is listed with 8 atoms in its primitive cell. On its own mesh of k-points, that structure's gap is zero in r²SCAN.", "No lower state came from starting with parallel spins."]}, "run_times": {"relaxation_and_ground_state": ["The learned potential PET-MAD, first guess at the structure, which DFT may not use (8 atoms): 10 s on 4 vCPUs (AMD EPYC).", "r²SCAN single point, 5 runs (8 atoms): from 11 s (384 k-points, light settings) to 21 s (1,024 k-points) on 4 vCPUs (AMD EPYC), summing to 78 s.", "r²SCAN relaxation, 2 runs (8 atoms): 11 s (384 k-points, 7 steps) and 16 s (1,024 k-points, 6 steps) on 16 vCPUs (AMD EPYC).", "r²SCAN single point with band energies (8 atoms, 504 k-points, bands at 408 k-points): 13 s on 16 vCPUs (AMD EPYC).", "Together these used 17 vCPU-minutes."]}}